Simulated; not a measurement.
{"formula": "Y5Mg4Ru", "space_group": "P4/mmm", "property": "electric field gradients and quadrupole couplings", "method": {"name": "r²SCAN", "program": "dft", "known_error": "In our tests on 74 crystals, none a known magnet or with a U, 83 quadrupole couplings lay typically 10% from the measured ones, but small ones can be far off, and in four salts with nearly degenerate d orbitals Fe's Mössbauer splittings were mostly 1.6 to 3 times too large."}, "notes": ["The gradients are for atoms at rest. Vzz is the tensor's principal value of largest size. A coupling is the size of eQVzz/h, for the isotope's tabulated quadrupole moment Q (Stone, IAEA, INDC(NDS)-0833, 2021). A site's number counts its element's sites in the structure's order.", "The gradients are those of the magnetic state, whose order, uneven filling of the orbitals or slight distortion can give a site a gradient or an asymmetry that the structure's symmetry forbids. Where it makes a site's atoms differ, the largest is given. An NQR line leaves out the hyperfine field of that order, which would split it."], "caution": "Some of these results are doubtful; see the notes after them.", "values": {"sites": {"Y1": {"Vzz_1e21_V_per_m2": -1.22, "asymmetry": 0.0}, "Y2": {"Vzz_1e21_V_per_m2": -0.66, "asymmetry": 0.0}, "Y3": {"Vzz_1e21_V_per_m2": 1.75, "asymmetry": 0.0}, "Mg1": {"Vzz_1e21_V_per_m2": -0.06, "asymmetry": 0.0, "Vzz_axis": "along c", "isotope": "25Mg", "quadrupole_coupling_size_MHz": 0.306, "highest_NQR_line_MHz": 0.092}, "Mg2": {"Vzz_1e21_V_per_m2": -0.02}, "Ru": {"Vzz_1e21_V_per_m2": null}}}, "structure": {"cell": {"a": 3.584, "c": 20.176}, "sites": [["Y", "1a", 0, 0, 0], ["Y", "2g", 0, 0, 0.2071], ["Y", "2g", 0, 0, 0.4209], ["Mg", "2h", 0.5, 0.5, 0.1035], ["Mg", "2h", 0.5, 0.5, 0.3109], ["Ru", "1d", 0.5, 0.5, 0.5]], "relaxed_in": "r²SCAN", "starting_structure": "a calculated one from the Alexandria database"}, "ground_state": {"method": "r²SCAN", "program": "dft", "energy_above_hull_meV_per_atom": 22, "magnetic_order": "ferromagnetic", "kind_of_order_is_decided_in_this_method": false}, "notes_on_the_results": {"notes": ["In 10²¹ V/m², Vzz comes out as −0.14 (asymmetry 0.00) at Ru. That isn't given as a value, since it changes much with the k-points.", "At Y1, Y2 and Y3, a coarser mesh of k-points may change the gradient by up to a quarter, or by 0.04 × 10²¹ V/m² where it is small.", "At Mg2 the asymmetry comes out as 0.00, with Vzz along c, and 25Mg's coupling and highest NQR line as 0.074 and 0.022 MHz. Only Vzz is given as a value, and it shows only that the gradient is near zero, since in a metal so small a one may be mostly the k-mesh's noise.", "The remaining notes are on the crystal's structure and ground state.", "The magnetic order is undecided, since the lowest states are too close to rank with confidence. DFT often gives a metal weak moments that the real one lacks, so this one's may not be real."]}, "run_times": {"this_property": ["r²SCAN single point with electric field gradients, 2 runs (10 atoms, spin-polarised): 41 s (784 k-points) and 50 s (1,536 k-points) on 16 vCPUs (AMD EPYC)."]}}